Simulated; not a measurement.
{"material": "amorphous SiO₂/largely crystalline HfO₂ with an oxide layer of 75% Li and 25% Ba", "family": "dipole layers between amorphous silica and largely crystalline hafnia", "design": {"dopant": "Li", "codopant": "Ba", "share": 25}, "added_cations_1e14_per_cm2": {"Ba": 1.81, "Li": 5.44}, "method": "Learned potentials made this structure. NEP89 quenched the two films, and PET-MAD relaxed them, and then, with every mass set to 25 u, melted the middle of the stack at 5000 K, held it at 3200 K for 4.5 ps, cooled it to 1400 K in 9 ps and then to 100 K, and relaxed it. r²SCAN at 500 eV (PAW, Γ point, dipole correction) then relaxed it for up to 12 steps, towards 0.12 eV/Å. Atoms tagged 0 stayed where the potentials put them, and those tagged 2 moved as one body. The undoped stacks' and crystalline oxides' values were calculated beforehand in the DFT code, with the same PAW files. A threshold shift is the vacuum step of a blank, which is the same stack with a layer of HfO₂, less this stack's.", "check_against_measurements": "This method missed its check: for six elements, differences between mean shifts were 0.32 V off, where 0.25 was allowed and predicting no change gives 0.44. That supports a large change's direction, and not its size. The other quantities are unchecked. No measured shift was compared for Ba. No measured shift was compared for Li.", "limits": "There is no silicon channel, gate metal or fixed charge, and the layer was put at the interface by hand. The potentials have no explicit long-range electrostatics. PET-MAD's energies favour large dipoles more than r²SCAN's do, so it probably exaggerates differences between layers. The slab's free faces can set its gap. The melt's height is fixed by an assumed volume for each oxide, which the added thickness mostly repeats.", "note": "This is one small glass. Its step scatters from glass to glass by 0.6 to 1.2 V, depending on the layer, so only the mean of many is a prediction. A state's shares are as the DFT code divides it among the atoms, and another division would give other shares.", "zero_of_the_shifts": "The blank only adds HfO₂ to HfO₂, which should shift nothing, yet its vacuum step lies 0.26 ± 0.05 V from that of the stack with no layer, for an unknown cause. So the zero of these shifts is unsure by about that much, and those from the blank were mostly more negative than the measured ones.", "threshold_shift_of_all_cells_V": {"mean": -1.077, "standard_error": 0.077, "cells": 126, "mean_from_the_stack_with_no_layer": -0.805}, "r2SCAN": {"vacuum_step_hafnia_less_silica_eV": 0.115, "slab_gap_eV": 4.156, "highest_filled_state_shares": {"O": 0.94, "Si": 0.0, "Hf": 0.05, "Li": 0.01, "Ba": 0.0}, "lowest_empty_state_shares": {"O": 0.69, "Si": 0.25, "Hf": 0.0, "Li": 0.05, "Ba": 0.01}, "threshold_shift_V": -1.51, "largest_force_left_eV_per_angstrom": 0.113, "dopants": {"Ba": {"effective_coordination_number": 5.49, "oxygen_bond_angstrom": 2.713, "share_of_its_oxygens_on_Si": 0.58, "share_of_its_oxygens_on_Hf": 0.67}, "Li": {"effective_coordination_number": 2.93, "oxygen_bond_angstrom": 1.938, "share_of_its_oxygens_on_Si": 0.65, "share_of_its_oxygens_on_Hf": 0.47}}, "Si_O_Si_bridges": 43, "oxygens_on_one_Si": 10, "O_O_bonds": 0}, "structure_from_the_learned_potentials": {"cell_angstrom": [10.5, 10.5, 28.0], "elements": "O O Si O Si O O O O O Si Si O O O O O O O Si O O Si O O O O O Si O O O O Si O Si O Si O O Si O O O Si O O O Si O Si Si Si Si Si O O O O O O O O O Si Si Si Si O Si O Si O O O Hf O O O O O O O Hf Hf O O O O O Hf Hf O O O O O O Hf Hf O O Hf O Hf O O Hf Hf O Hf Hf O O Hf O Hf O O Hf O O O O O O Hf O Hf O O Hf O O O Hf O Hf Hf O O Hf Hf O O O O Li Li O Li Li Li O Ba Li Ba", "tags": "1110110010000111110001001100101010111010100110110100000000110000011111112122121211122221112122111121111112211221122212222121222211221112112221121111111111111", "positions_angstrom": [[6.701, 3.279, 12.544], [10.326, 4.342, 9.577], [1.313, 0.73, 9.276], [2.556, 7.418, 8.683], [2.115, 0.912, 14.319], [9.107, 2.591, 16.845], [2.048, 0.667, 7.856], [3.734, 3.728, 5.922], [1.377, 9.662, 9.804], [0.396, 8.59, 7.638], [4.088, 7.032, 8.333], [5.14, 9.681, 6.804], [4.251, 5.845, 7.245], [2.047, 1.104, 12.671], [3.964, 10.434, 11.175], [9.748, 5.976, 11.659], [0.103, 7.423, 9.847], [4.224, 2.448, 11.903], [7.866, 5.01, 7.533], [4.957, 4.532, 6.607], [5.914, 10.472, 8.005], [8.375, 10.344, 9.033], [1.022, 4.642, 8.496], [4.654, 8.32, 7.543], [2.071, 9.748, 14.244], [7.203, 8.322, 14.383], [7.579, 8.41, 7.834], [7.849, 2.363, 8.273], [10.308, 4.478, 11.219], [9.134, 9.117, 5.762], [1.326, 4.297, 11.789], [1.551, 3.405, 7.584], [7.279, 4.136, 10.009], [1.189, 8.236, 8.987], [6.022, 10.197, 12.814], [0.224, 7.304, 11.47], [6.306, 9.228, 10.276], [7.139, 3.821, 8.353], [3.91, 5.427, 11.613], [9.204, 5.132, 5.39], [2.37, 5.366, 11.113], [6.347, 9.361, 5.728], [3.873, 10.435, 6.13], [2.26, 5.059, 9.51], [5.263, 9.533, 11.534], [7.524, 7.031, 5.647], [6.393, 6.116, 11.852], [10.323, 1.41, 9.223], [2.306, 0.413, 6.272], [2.228, 1.654, 10.215], [7.704, 5.474, 5.985], [7.001, 9.549, 8.828], [0.225, 5.644, 5.778], [2.143, 3.384, 6.042], [7.676, 8.526, 6.209], [5.615, 3.677, 7.824], [6.231, 4.824, 5.578], [2.024, 1.841, 5.539], [4.972, 6.692, 9.627], [8.011, 1.679, 10.732], [0.423, 7.21, 5.322], [0.58, 5.734, 7.372], [1.295, 9.807, 5.607], [1.266, 4.502, 5.213], [0.193, 8.676, 6.047], [5.034, 6.63, 11.258], [7.71, 3.142, 11.356], [8.695, 1.379, 9.289], [10.481, 8.548, 12.373], [6.31, 9.662, 14.421], [9.212, 3.547, 11.867], [3.179, 1.367, 11.509], [9.215, 6.766, 20.952], [3.495, 1.543, 14.909], [7.465, 9.519, 22.725], [5.718, 8.23, 22.346], [3.916, 0.086, 19.203], [2.22, 4.246, 20.762], [4.027, 5.413, 19.142], [3.969, 1.836, 22.784], [7.487, 5.266, 19.139], [2.237, 5.536, 17.238], [4.822, 9.398, 15.007], [9.222, 2.987, 22.35], [0.467, 0.402, 21.251], [5.723, 4.238, 20.765], [0.471, 1.836, 22.779], [7.165, 0.379, 15.128], [0.5, 0.307, 18.996], [5.82, 2.622, 16.682], [9.216, 8.231, 22.344], [9.38, 9.397, 18.602], [3.962, 9.52, 22.72], [7.466, 7.078, 22.772], [7.444, 2.678, 18.705], [2.168, 2.671, 17.013], [1.217, 7.619, 15.871], [4.612, 8.065, 11.878], [7.467, 5.647, 21.246], [7.394, 1.311, 17.03], [7.469, 10.328, 18.914], [3.909, 6.859, 15.473], [5.584, 9.435, 18.66], [0.44, 5.448, 19.141], [2.178, 9.593, 18.689], [3.964, 7.08, 22.772], [3.967, 4.276, 22.717], [2.202, 4.027, 18.589], [0.364, 1.624, 17.093], [0.463, 9.522, 22.716], [3.966, 5.649, 21.246], [3.06, 8.735, 15.663], [2.381, 10.495, 16.884], [7.471, 1.834, 22.786], [3.968, 0.402, 21.258], [0.469, 4.277, 22.713], [4.337, 6.469, 17.45], [5.721, 9.489, 20.767], [2.218, 6.769, 20.948], [5.722, 2.984, 22.352], [2.22, 1.516, 20.964], [9.347, 0.099, 17.011], [5.717, 6.763, 20.955], [0.676, 8.242, 18.743], [2.215, 9.492, 20.762], [9.219, 4.241, 20.762], [2.22, 2.988, 22.348], [5.72, 1.513, 20.97], [4.002, 1.654, 16.898], [0.395, 2.965, 18.704], [9.218, 1.517, 20.966], [7.469, 0.399, 21.259], [9.388, 5.301, 17.004], [5.954, 7.658, 17.984], [5.783, 5.199, 16.979], [2.216, 8.232, 22.341], [3.512, 8.36, 17.76], [5.852, 3.918, 18.552], [0.466, 5.651, 21.24], [7.472, 4.275, 22.72], [9.211, 9.492, 20.765], [9.134, 4.018, 18.518], [0.285, 6.658, 17.462], [0.468, 7.081, 22.768], [9.027, 7.86, 17.454], [1.794, 6.804, 11.616], [0.735, 1.345, 15.053], [2.245, 6.014, 15.439], [1.649, 9.536, 12.365], [4.043, 2.914, 18.598], [5.144, 3.929, 11.754], [7.566, 6.61, 17.811], [7.847, 5.972, 10.79], [5.526, 0.231, 17.21], [9.677, 9.252, 14.757], [5.578, 1.831, 13.139], [6.547, 5.894, 14.507]]}, "structure_after_r2SCAN": {"cell_angstrom": [10.5, 10.5, 28.0], "elements": "O O Si O Si O O O O O Si Si O O O O O O O Si O O Si O O O O O Si O O O O Si O Si O Si O O Si O O O Si O O O Si O Si Si Si Si Si O O O O O O O O O Si Si Si Si O Si O Si O O O Hf O O O O O O O Hf Hf O O O O O Hf Hf O O O O O O Hf Hf O O Hf O Hf O O Hf Hf O Hf Hf O O Hf O Hf O O Hf O O O O O O Hf O Hf O O Hf O O O Hf O Hf Hf O O Hf Hf O O O O Li Li O Li Li Li O Ba Li Ba", "tags": "1110110010000111110001001100101010111010100110110100000000110000011111112122121211122221112122111121111112211221122212222121222211221112112221121111111111111", "positions_angstrom": [[6.658, 3.197, 12.542], [10.309, 4.314, 9.552], [1.317, 0.72, 9.285], [2.556, 7.418, 8.683], [2.334, 0.385, 14.236], [9.359, 1.984, 16.73], [2.048, 0.667, 7.856], [3.734, 3.728, 5.922], [1.381, 9.647, 9.808], [0.396, 8.59, 7.638], [4.088, 7.032, 8.333], [5.14, 9.681, 6.804], [4.251, 5.845, 7.245], [2.161, 0.737, 12.618], [4.135, 10.455, 11.006], [9.692, 5.95, 11.61], [0.1, 7.363, 9.776], [4.145, 2.41, 11.998], [7.866, 5.01, 7.533], [4.957, 4.532, 6.607], [5.914, 10.472, 8.005], [8.375, 10.351, 8.998], [1.022, 4.642, 8.496], [4.654, 8.32, 7.543], [2.342, 9.236, 14.044], [7.394, 7.942, 14.039], [7.579, 8.41, 7.834], [7.849, 2.363, 8.273], [10.262, 4.448, 11.194], [9.134, 9.117, 5.762], [1.273, 4.268, 11.776], [1.551, 3.405, 7.584], [7.273, 4.113, 10.004], [1.189, 8.236, 8.987], [6.063, 10.012, 12.79], [0.173, 7.265, 11.397], [6.362, 9.124, 10.249], [7.139, 3.821, 8.353], [3.854, 5.378, 11.609], [9.204, 5.132, 5.39], [2.322, 5.334, 11.113], [6.347, 9.361, 5.728], [3.873, 10.435, 6.13], [2.25, 5.048, 9.505], [5.303, 9.448, 11.482], [7.524, 7.031, 5.647], [6.334, 6.0, 11.815], [10.328, 1.401, 9.224], [2.306, 0.413, 6.272], [2.236, 1.619, 10.238], [7.704, 5.474, 5.985], [7.001, 9.549, 8.828], [0.225, 5.644, 5.778], [2.143, 3.384, 6.042], [7.676, 8.526, 6.209], [5.615, 3.677, 7.824], [6.231, 4.824, 5.578], [2.024, 1.841, 5.539], [4.962, 6.629, 9.609], [7.994, 1.652, 10.716], [0.423, 7.21, 5.322], [0.58, 5.734, 7.372], [1.295, 9.807, 5.607], [1.266, 4.502, 5.213], [0.193, 8.676, 6.047], [4.989, 6.558, 11.245], [7.673, 3.103, 11.352], [8.697, 1.376, 9.284], [10.427, 8.559, 12.213], [6.492, 9.254, 14.267], [9.173, 3.523, 11.86], [3.224, 1.259, 11.491], [9.467, 6.065, 20.791], [3.733, 1.011, 14.788], [7.717, 8.817, 22.564], [5.97, 7.528, 22.185], [4.158, -0.575, 19.03], [2.471, 3.545, 20.601], [4.267, 4.766, 18.961], [4.221, 1.135, 22.623], [7.731, 4.628, 18.967], [2.483, 4.894, 17.039], [5.052, 8.868, 14.912], [9.473, 2.286, 22.189], [0.719, -0.299, 21.09], [5.975, 3.536, 20.604], [0.723, 1.135, 22.618], [7.41, -0.125, 15.032], [0.758, -0.364, 18.845], [6.041, 2.003, 16.572], [9.468, 7.529, 22.183], [9.624, 8.736, 18.457], [4.214, 8.819, 22.559], [7.718, 6.377, 22.611], [7.678, 2.048, 18.579], [2.414, 2.02, 16.913], [1.458, 6.998, 15.665], [4.56, 8.018, 11.79], [7.719, 4.946, 21.085], [7.647, 0.7, 16.945], [7.719, 9.65, 18.791], [4.149, 6.267, 15.27], [5.838, 8.772, 18.498], [0.703, 4.8, 18.962], [2.427, 8.926, 18.53], [4.216, 6.379, 22.611], [4.219, 3.574, 22.556], [2.445, 3.395, 18.436], [0.604, 0.995, 17.013], [0.714, 8.82, 22.555], [4.217, 4.948, 21.085], [3.27, 8.147, 15.471], [2.617, 9.845, 16.72], [7.723, 1.133, 22.626], [4.22, -0.299, 21.097], [0.721, 3.576, 22.552], [4.54, 5.829, 17.256], [5.973, 8.787, 20.606], [2.47, 6.067, 20.787], [5.973, 2.283, 22.191], [2.472, 0.815, 20.802], [9.565, -0.501, 16.919], [5.969, 6.061, 20.794], [0.918, 7.581, 18.561], [2.466, 8.791, 20.601], [9.471, 3.54, 20.601], [2.472, 2.287, 22.187], [5.972, 0.812, 20.809], [4.256, 1.008, 16.82], [0.638, 2.324, 18.591], [9.47, 0.816, 20.805], [7.72, -0.302, 21.098], [9.643, 4.682, 16.843], [6.188, 7.012, 17.779], [5.993, 4.574, 16.799], [2.468, 7.531, 22.18], [3.742, 7.712, 17.574], [6.083, 3.296, 18.386], [0.718, 4.95, 21.079], [7.724, 3.573, 22.559], [9.463, 8.79, 20.604], [9.382, 3.391, 18.362], [0.553, 6.019, 17.276], [0.719, 6.38, 22.607], [9.27, 7.242, 17.255], [1.739, 6.773, 11.592], [0.948, 0.739, 14.987], [2.495, 5.388, 15.228], [1.681, 9.342, 12.228], [4.287, 2.262, 18.48], [5.088, 3.87, 11.782], [7.809, 5.977, 17.652], [7.788, 6.0, 10.758], [5.808, -0.387, 17.102], [9.822, 8.722, 14.701], [5.464, 1.706, 13.262], [6.733, 5.515, 14.412]]}, "run_times": ["melt and quench of 2 cells with the learned potential PET-MAD, 64 runs (157 atoms): 1,957 to 4,808 s each on 4 vCPUs (AMD EPYC, Intel Xeon).", "r²SCAN relaxation, 126 runs (157 atoms): 85 to 944 s each on 16 vCPUs (AMD EPYC, Intel Xeon).", "HSE06 single point, 4 runs (157 atoms): 383 to 562 s each on 16 vCPUs (AMD EPYC)."]}